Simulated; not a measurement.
{"formula": "Ca4InGe", "space_group": "C2/c", "property": "orbital make-up of the electronic states", "method": {"name": "r²SCAN, with Löwdin's projections of the states", "program": "our DFT code", "known_error": "In our tests on 61 crystals, our DFT code and VASP agreed within 0.05 eV on a centre and 1 point on a share nine times in ten, but another choice of orbitals often changes a share by 10 to 60% of itself, and typically moves a centre by 0.1 eV, or by 0.3 for an early metal's d and 0.7 for a metal's p."}, "notes": ["Our DFT code projects the states on free atoms' orbitals, made orthogonal by Löwdin's method, and our own script averages over energy, so counts and shares are approximate.", "A shell's centre is the mean energy of the middle 80% of its filled states, over all its element's atoms, and its marks are the means around their 10% and 90% points. Its count includes its share of the bonds, so a formally empty shell has one too.", "Energies are from the Fermi level, and states are counted down to −17 eV. A shell may have gaps between its marks, so its centre is a mean and needn't be a level. Weight in a distant band can pull a mark far out, and the centre too.", "Densities of states are of both spins, and are converged to about 5%, except beside narrow peaks and in dips. Those at the Fermi level are averaged over about 0.1 eV, so beside a steep edge they take in its tail.", "The rest of the states lies in shells that aren't named, such as most elements' outer s, or in no orbital, as between the atoms. Most metals' empty p shells aren't projected on, so their neighbours' counts and shares take in part of that weight.", "The empty d shell of Ca is projected on for the shares, and not for the counts.", "The d shell of Ca is wide enough to take in part of the neighbours' states, so its weight at the Fermi level can be too high.", "These states are calculated without spin–orbit coupling, which would split In 5p."], "caution": "Some of these results are doubtful; see the notes after them.", "structure": {"cell": {"a": 9.15, "b": 13.899, "c": 6.262, "beta": 109.23}, "sites": [["Ca", "8f", 0.1138, 0.1708, 0.0539], ["Ca", "8f", 0.208, 0.4279, 0.3656], ["In", "4e", 0, 0.6339, 0.25], ["Ge", "4e", 0, 0.0021, 0.25]], "relaxed_in": "r²SCAN", "starting_structure": "a calculated one from the Alexandria database"}, "values": {"filled_shells": {"In 5s": {"electrons_per_atom": 1.6, "centre_eV": -5.18, "lower_mark_eV": -5.7, "upper_mark_eV": -3.1}, "In 5p": {"electrons_per_atom": 3.8, "centre_eV": -0.97, "lower_mark_eV": -2.3, "upper_mark_eV": -0.3}, "Ge 4s": {"electrons_per_atom": 1.7, "centre_eV": -7.97, "lower_mark_eV": -9.1, "upper_mark_eV": -4.9}, "Ge 4p": {"electrons_per_atom": 4.0, "centre_eV": -1.79, "lower_mark_eV": -3.2, "upper_mark_eV": -0.7}}, "states_at_the_fermi_level_per_eV_per_atom": 0.22, "mean_states_per_eV_per_atom_in_ranges_from_the_fermi_level": {"−1.5 to 0 eV": 0.71, "−0.3 to 0 eV": 0.29, "0 to 0.3 eV": 0.14, "0 to 1.5 eV": 0.68}, "shares_at_the_fermi_level_percent": {"Ca 3d": 42, "In 5p": 26, "Ge 4p": 22, "Ge 4s": 2, "In 5s": 1, "the rest": 8}, "states_at_the_fermi_level_per_eV_per_atom_of_its_element": {"Ca 3d": 0.14, "In 5s": 0.007, "In 5p": 0.35, "Ge 4s": 0.023, "Ge 4p": 0.29}}, "ground_state": {"method": "r²SCAN", "program": "our DFT code", "energy_above_hull_meV_per_atom": 65, "magnetic_order": "none"}, "notes_on_the_results": {"notes": ["Averaged over about 0.1 eV, the curve that gives the ranges' means has 0.037 at its own Fermi level, so the figures at the Fermi level depend much on how the states are smeared and sampled.", "Within 1.5 eV of the Fermi level the density of states, per eV and atom and averaged over about 0.1 eV, is highest (1.07) at +1.40 eV. Within 1.5 eV of the Fermi level it is lowest (0.037) at the Fermi level."]}, "run_times": {"this_property": ["Our DFT code, r²SCAN single point with density of states, 2 runs (12 atoms, 150 k-points, 891-point k-mesh for the density of states): 41 to 50 s each on 16 vCPUs (AMD EPYC).", "Of these, the runs added for the analysis of the shells (methods run: r²SCAN) used 13 vCPU-minutes.", "Of these, the runs added for the analysis of the Fermi level (methods run: r²SCAN) used 11 vCPU-minutes.", "A calculation may also rest on runs that weren't added for it."]}}